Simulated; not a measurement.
{"formula": "Rb2SnF8", "space_group": "C2/m", "property": "effective masses", "method": {"name": "r²SCAN without spin–orbit coupling or phonons, as the bare bands' conductivity masses, averaged over each edge's carriers at 300 K", "program": "The DFT code and BoltzTraP2 26.3.1"}, "notes": ["A carrier's mass is the harmonic mean over directions.", "The distance to the next band is the least at one k-point, among the states within 0.1 eV of the edge.", "A density-of-states mass gives the effective density of states at 300 K, and can lie under the conductivity mass where a band isn't parabolic.", "Values are capped at 50 mₑ. A heavier mass is only rough, and the interpolation's noise can make it far too light.", "Coordinates of k are in the reciprocal axes of the conventional cell.", "The remaining notes are on the crystal's structure and ground state.", "The gap of a halide in r²SCAN is typically 25 to 35% too narrow, by our tests."], "caution": "Some of these results are doubtful; see the notes after them.", "values": {"electron_mass_mₑ": "over 50", "electron_masses_by_direction_mₑ": {"at 3° from the normal to the bc plane": "over 50", "along b": "over 50", "at 3° from c": "over 50"}, "electron_density_of_states_mass_mₑ": 38, "effective_density_of_conduction_states_at_300_K_per_cm3": 6e+21, "conduction_bottom_at": "near k = (0.49, 0, 0.04)", "distance_to_the_next_conduction_band_eV": 2.78, "hole_mass_mₑ": 13, "hole_masses_by_direction_mₑ": {"along b": 7.5, "at 12° from the normal to the bc plane": 13, "at 12° from c": 46}, "hole_density_of_states_mass_mₑ": 16, "effective_density_of_valence_states_at_300_K_per_cm3": 1.6e+21, "valence_top_at": "zone-boundary point k = (1, 0, −0.5)", "distance_to_the_next_valence_band_eV": 0.0}, "structure": {"cell": {"a": 11.011, "b": 6.134, "c": 6.883, "beta": 119.48}, "sites": [["Rb", "4i", 0.2537, 0, 0.7487], ["Sn", "2a", 0, 0, 0], ["F", "4i", 0.1746, 0, 0.2933], ["F", "4i", 0.4269, 0, 0.4561], ["F", "8j", 0.0778, 0.2259, 0.8898]], "relaxed_in": "r²SCAN", "starting_structure": "a calculated one from the Alexandria database"}, "ground_state": {"method": "r²SCAN", "program": "dft", "energy_above_hull_meV_per_atom": 24, "magnetic_order": "none"}, "notes_on_the_results": {"notes": ["The conduction band comes within 0.02 eV of its bottom at the zone-boundary point k = (1, 0, 0) too.", "Electrons, whose edge lies at a point near k = (0.49, 0, 0.04): 350 mₑ at 3° from the normal to the bc plane, 470 along b and 1200 at 3° from c, with a harmonic mean of 520. Their band comes within 0.02 eV of that edge at the zone-boundary point k = (1, 0, 0), where the gap counts as direct. Their density-of-states mass, with all bands and valleys, is 38.5 mₑ. At the edge's own wavevector, the next band lies 3.30 eV higher. Among the states within 0.1 eV of the edge, that vertical distance falls to about 2.78 eV.", "The valence band comes within 0.02 eV of its top at the zone-boundary point k = (1, 0, 0) too.", "HSE06 puts a band edge in another valley, so the masses may differ from these."], "on_the_method": {"known_error": "We have no test on bands as narrow as its electrons' and holes', whose masses depend strongly on the functional, and whose real carriers often hop as small polarons."}}, "run_times": {"this_property": ["r²SCAN single point with band energies, 2 runs (11 atoms, 48 k-points): 6 s (bands at 2 k-points) and 15 s (bands at 82 k-points) on 4 vCPUs (AMD EPYC).", "r²SCAN single point with band energies, 3 runs (11 atoms, 48 k-points): from 10 s (bands at 257 k-points) to 15 s (bands at 320 k-points) on 16 vCPUs, summing to 35 s.", "BoltzTraP2, band interpolation and Boltzmann transport (11 atoms, 9 bands, 299 irreducible k-points): 5 s on 4 vCPUs (Intel Xeon).", "Together these used 11 vCPU-minutes."]}}